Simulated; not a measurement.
{"material": "amorphous Be₀.₈Ca₀.₂O₁ on 4H-SiC", "family": "amorphous insulators on GaN and silicon carbide", "design": {"channel": "4H-SiC", "host": "Be", "guest": "Ca", "share": 0.2, "nitrogen": 0}, "what": "one periodic stack of amorphous Be₀.₈Ca₀.₂O₁ and 4H-SiC(0001), with two interfaces", "formula": "Be52Ca13C120H24O77Si120", "method": "Quenched from the melt with the learned potential PET-MAD, and partly relaxed in r²SCAN with the channel's inner planes held. The barriers use this stack's line-up, HSE06 edges for the channel, and dielectric-dependent PBE0 edges for the vibrating glass. The channel is two mirrored halves, whose backs are capped with hydrogen and face each other across a gap.", "check_against_measurements": {"summary": "Barriers for holes were compared with 18 photoemission values from three groups, mostly of simple oxides on GaN. A change of insulator within one group's values was 0.63 eV off, against 1.03 eV for predicting no change, but among the metal oxides alone it was hardly better than predicting no change. Barriers for electrons failed the same check (1.6 eV off, no better than no change), and oxynitrides, the interface's own dipole and the other properties are unchecked.", "properties": {"barrier for holes": {"bar": "missed, with an error in a change of 0.63 eV, where 0.5 was allowed and predicting no change gives 1.03", "least_change_taken_as_resolved": "0.65 eV"}}, "failed": {"barrier for electrons": "an error in a change of 1.63 eV, against a bar of 0.50 and 1.60 for predicting no change"}}, "known_limit": "Against 12 measured cases on GaN and SiC, ten of this method's conduction edges were within about 0.8 eV, as often high as low. MgO's was about 3 eV too low, and that of an oxide of Al and Ti 1.5 eV too high. So a change in the barrier for electrons between insulators was no better than predicting none.", "caveats": ["By our own rule, a cell is partly crystallised if its cations' strongest Bragg peak is over half a perfect crystal's. Glassy ones have 0.15 to 0.4 of it, and some lie between.", "The hybrid's gaps of these glasses can miss those of real films by about 2 eV either way. Silica's is 9.9 eV against a measured 8.9 (Afanas'ev and Stesmans, 2000), and MgO's barriers on GaN are 2.3 eV for holes and 0.1 for electrons, against a measured 1.2 and 2.8 (Supardan and colleagues, 2019)."], "quench_ps": 14.4, "partly_crystallised": false, "strongest_bragg_peak_of_the_cations": 0.15, "barriers_ev": {"electrons": 2.133, "holes": 1.857}, "r2scan_gap_at_one_k_point_ev": 2.665, "largest_force_left_ev_angstrom": 0.681, "structure_from_learned_potential": {"lattice_angstrom": [[9.228, 5.328, 0.0], [-9.228, 5.328, 0.0], [0.0, 0.0, 44.548]], "sites_fractional": [["Si", 0.9962, 0.4959, 0.6169], ["Si", 0.1651, 0.8414, 0.6145], ["Si", 0.9921, 0.9986, 0.6161], ["Si", 0.1649, 0.3368, 0.6146], ["Si", 0.335, 0.6657, 0.6145], ["Si", 0.3373, 0.1687, 0.6141], ["Si", 0.4937, 0.4957, 0.6155], ["Si", 0.6627, 0.838, 0.6149], ["Si", 0.4918, 0.9946, 0.6135], ["Si", 0.6632, 0.3389, 0.6167], ["Si", 0.8403, 0.6736, 0.6173], ["Si", 0.8345, 0.1681, 0.6138], ["C", 0.1647, 0.6679, 0.6037], ["C", 0.3316, 0.0013, 0.5993], ["C", 0.1646, 0.1666, 0.6031], ["C", 0.3318, 0.4997, 0.6001], ["C", 0.4969, 0.8324, 0.5996], ["C", 0.5001, 0.336, 0.6001], ["C", 0.6659, 0.6677, 0.6042], ["C", 0.8305, 0.0007, 0.6003], ["C", 0.6636, 0.1679, 0.603], ["C", 0.8329, 0.5024, 0.6026], ["C", 0.9985, 0.8372, 0.6004], ["C", 0.9986, 0.3344, 0.6001], ["Si", 0.166, 0.6666, 0.5595], ["Si", 0.3329, 0.0001, 0.5578], ["Si", 0.166, 0.1663, 0.5593], ["Si", 0.3332, 0.4998, 0.5582], ["Si", 0.4995, 0.833, 0.558], ["Si", 0.5003, 0.334, 0.5583], ["Si", 0.6668, 0.6667, 0.5597], ["Si", 0.833, 0.9999, 0.5583], ["Si", 0.6661, 0.1673, 0.5592], ["Si", 0.8332, 0.5005, 0.5595], ["Si", 0.9995, 0.834, 0.5586], ["Si", 0.9998, 0.3338, 0.5583], ["C", 0.1667, 0.5, 0.5446], ["C", 0.3333, 0.8333, 0.5446], ["C", 0.1667, 1.0, 0.5446], ["C", 0.3333, 0.3333, 0.5446], ["C", 0.5, 0.6667, 0.5446], ["C", 0.5, 0.1667, 0.5446], ["C", 0.6667, 0.5, 0.5446], ["C", 0.8333, 0.8333, 0.5446], ["C", 0.6667, 1.0, 0.5446], ["C", 0.8333, 0.3333, 0.5446], ["C", 0.0, 0.6667, 0.5446], ["C", 0.0, 0.1667, 0.5446], ["Si", 0.1667, 0.5, 0.5021], ["Si", 0.3333, 0.8333, 0.5021], ["Si", 0.1667, 1.0, 0.5021], ["Si", 0.3333, 0.3333, 0.5021], ["Si", 0.5, 0.6667, 0.5021], ["Si", 0.5, 0.1667, 0.5021], ["Si", 0.6667, 0.5, 0.5021], ["Si", 0.8333, 0.8333, 0.5021], ["Si", 0.6667, 1.0, 0.5021], ["Si", 0.8333, 0.3333, 0.5021], ["Si", 0.0, 0.6667, 0.5021], ["Si", 0.0, 0.1667, 0.5021], ["C", 0.1667, 0.6667, 0.488], ["C", 0.3333, 0.0, 0.488], ["C", 0.1667, 0.1667, 0.488], ["C", 0.3333, 0.5, 0.488], ["C", 0.5, 0.8333, 0.488], ["C", 0.5, 0.3333, 0.488], ["C", 0.6667, 0.6667, 0.488], ["C", 0.8333, 0.0, 0.488], ["C", 0.6667, 0.1667, 0.488], ["C", 0.8333, 0.5, 0.488], ["C", 0.0, 0.8333, 0.488], ["C", 0.0, 0.3333, 0.488], ["Si", 0.1667, 0.6667, 0.4456], ["Si", 0.3333, 0.0, 0.4456], ["Si", 0.1667, 0.1667, 0.4456], ["Si", 0.3333, 0.5, 0.4456], ["Si", 0.5, 0.8333, 0.4456], ["Si", 0.5, 0.3333, 0.4456], ["Si", 0.6667, 0.6667, 0.4456], ["Si", 0.8333, 0.0, 0.4456], ["Si", 0.6667, 0.1667, 0.4456], ["Si", 0.8333, 0.5, 0.4456], ["Si", 0.0, 0.8333, 0.4456], ["Si", 0.0, 0.3333, 0.4456], ["C", 1.0, 0.5, 0.4316], ["C", 0.1667, 0.8333, 0.4316], ["C", 0.0, 0.0, 0.4316], ["C", 0.1667, 0.3333, 0.4316], ["C", 0.3333, 0.6667, 0.4316], ["C", 0.3333, 0.1667, 0.4316], ["C", 0.5, 0.5, 0.4316], ["C", 0.6667, 0.8333, 0.4316], ["C", 0.5, 1.0, 0.4316], ["C", 0.6667, 0.3333, 0.4316], ["C", 0.8333, 0.6667, 0.4316], ["C", 0.8333, 0.1667, 0.4316], ["Si", 1.0, 0.5, 0.3891], ["Si", 0.1667, 0.8333, 0.3891], ["Si", 0.0, 0.0, 0.3891], ["Si", 0.1667, 0.3333, 0.3891], ["Si", 0.3333, 0.6667, 0.3891], ["Si", 0.3333, 0.1667, 0.3891], ["Si", 0.5, 0.5, 0.3891], ["Si", 0.6667, 0.8333, 0.3891], ["Si", 0.5, 1.0, 0.3891], ["Si", 0.6667, 0.3333, 0.3891], ["Si", 0.8333, 0.6667, 0.3891], ["Si", 0.8333, 0.1667, 0.3891], ["C", 0.1667, 0.6667, 0.3749], ["C", 0.3333, 0.0, 0.3749], ["C", 0.1667, 0.1667, 0.3749], ["C", 0.3333, 0.5, 0.3749], ["C", 0.5, 0.8333, 0.3749], ["C", 0.5, 0.3333, 0.3749], ["C", 0.6667, 0.6667, 0.3749], ["C", 0.8333, 0.0, 0.3749], ["C", 0.6667, 0.1667, 0.3749], ["C", 0.8333, 0.5, 0.3749], ["C", 0.0, 0.8333, 0.3749], ["C", 0.0, 0.3333, 0.3749], ["H", 0.1667, 0.6667, 0.3509], ["H", 0.3333, 0.0, 0.3509], ["H", 0.1667, 0.1667, 0.3509], ["H", 0.3333, 0.5, 0.3509], ["H", 0.5, 0.8333, 0.3509], ["H", 0.5, 0.3333, 0.3509], ["H", 0.6667, 0.6667, 0.3509], ["H", 0.8333, 0.0, 0.3509], ["H", 0.6667, 0.1667, 0.3509], ["H", 0.8333, 0.5, 0.3509], ["H", 0.0, 0.8333, 0.3509], ["H", 0.0, 0.3333, 0.3509], ["Si", 0.9979, 0.4951, 0.9995], ["Si", 0.1691, 0.8388, 0.9994], ["Si", 0.0042, 0.0038, 0.0023], ["Si", 0.1673, 0.3311, 0.0005], ["Si", 0.3392, 0.6587, 0.9962], ["Si", 0.3373, 0.1668, 0.9994], ["Si", 0.507, 0.5017, 0.9998], ["Si", 0.6714, 0.8357, 0.001], ["Si", 0.5062, 0.9965, 0.9983], ["Si", 0.6705, 0.331, 0.9989], ["Si", 0.8391, 0.6733, 0.0003], ["Si", 0.8383, 0.1665, 0.0012], ["C", 0.1702, 0.6666, 0.0103], ["C", 0.3392, 0.0, 0.0129], ["C", 0.1716, 0.1677, 0.0148], ["C", 0.3361, 0.4967, 0.0136], ["C", 0.5006, 0.8287, 0.0131], ["C", 0.5043, 0.3328, 0.0131], ["C", 0.6716, 0.6694, 0.0143], ["C", 0.8368, 0.001, 0.0153], ["C", 0.6695, 0.1646, 0.0139], ["C", 0.8348, 0.5023, 0.0134], ["C", 0.0044, 0.8365, 0.0152], ["C", 0.0027, 0.3338, 0.0151], ["Si", 0.1677, 0.6667, 0.0552], ["Si", 0.3346, 1.0, 0.056], ["Si", 0.1678, 0.1672, 0.0569], ["Si", 0.3337, 0.4997, 0.0561], ["Si", 0.4994, 0.832, 0.0559], ["Si", 0.5006, 0.3331, 0.056], ["Si", 0.6675, 0.6671, 0.0566], ["Si", 0.8337, 0.0002, 0.0572], ["Si", 0.6668, 0.1662, 0.0563], ["Si", 0.8333, 0.5003, 0.0562], ["Si", 0.0008, 0.8338, 0.0571], ["Si", 0.0004, 0.3336, 0.0569], ["C", 0.1667, 0.5, 0.0705], ["C", 0.3333, 0.8333, 0.0705], ["C", 0.1667, 1.0, 0.0705], ["C", 0.3333, 0.3333, 0.0705], ["C", 0.5, 0.6667, 0.0705], ["C", 0.5, 0.1667, 0.0705], ["C", 0.6667, 0.5, 0.0705], ["C", 0.8333, 0.8333, 0.0705], ["C", 0.6667, 1.0, 0.0705], ["C", 0.8333, 0.3333, 0.0705], ["C", 0.0, 0.6667, 0.0705], ["C", 0.0, 0.1667, 0.0705], ["Si", 0.1667, 0.5, 0.113], ["Si", 0.3333, 0.8333, 0.113], ["Si", 0.1667, 1.0, 0.113], ["Si", 0.3333, 0.3333, 0.113], ["Si", 0.5, 0.6667, 0.113], ["Si", 0.5, 0.1667, 0.113], ["Si", 0.6667, 0.5, 0.113], ["Si", 0.8333, 0.8333, 0.113], ["Si", 0.6667, 1.0, 0.113], ["Si", 0.8333, 0.3333, 0.113], ["Si", 0.0, 0.6667, 0.113], ["Si", 0.0, 0.1667, 0.113], ["C", 0.1667, 0.6667, 0.1272], ["C", 0.3333, 0.0, 0.1272], ["C", 0.1667, 0.1667, 0.1272], ["C", 0.3333, 0.5, 0.1272], ["C", 0.5, 0.8333, 0.1272], ["C", 0.5, 0.3333, 0.1272], ["C", 0.6667, 0.6667, 0.1272], ["C", 0.8333, 0.0, 0.1272], ["C", 0.6667, 0.1667, 0.1272], ["C", 0.8333, 0.5, 0.1272], ["C", 0.0, 0.8333, 0.1272], ["C", 0.0, 0.3333, 0.1272], ["Si", 0.1667, 0.6667, 0.1696], ["Si", 0.3333, 0.0, 0.1696], ["Si", 0.1667, 0.1667, 0.1696], ["Si", 0.3333, 0.5, 0.1696], ["Si", 0.5, 0.8333, 0.1696], ["Si", 0.5, 0.3333, 0.1696], ["Si", 0.6667, 0.6667, 0.1696], ["Si", 0.8333, 0.0, 0.1696], ["Si", 0.6667, 0.1667, 0.1696], ["Si", 0.8333, 0.5, 0.1696], ["Si", 0.0, 0.8333, 0.1696], ["Si", 0.0, 0.3333, 0.1696], ["C", 1.0, 0.5, 0.1836], ["C", 0.1667, 0.8333, 0.1836], ["C", 0.0, 0.0, 0.1836], ["C", 0.1667, 0.3333, 0.1836], ["C", 0.3333, 0.6667, 0.1836], ["C", 0.3333, 0.1667, 0.1836], ["C", 0.5, 0.5, 0.1836], ["C", 0.6667, 0.8333, 0.1836], ["C", 0.5, 1.0, 0.1836], ["C", 0.6667, 0.3333, 0.1836], ["C", 0.8333, 0.6667, 0.1836], ["C", 0.8333, 0.1667, 0.1836], ["Si", 1.0, 0.5, 0.2261], ["Si", 0.1667, 0.8333, 0.2261], ["Si", 0.0, 0.0, 0.2261], ["Si", 0.1667, 0.3333, 0.2261], ["Si", 0.3333, 0.6667, 0.2261], ["Si", 0.3333, 0.1667, 0.2261], ["Si", 0.5, 0.5, 0.2261], ["Si", 0.6667, 0.8333, 0.2261], ["Si", 0.5, 1.0, 0.2261], ["Si", 0.6667, 0.3333, 0.2261], ["Si", 0.8333, 0.6667, 0.2261], ["Si", 0.8333, 0.1667, 0.2261], ["C", 0.1667, 0.6667, 0.2402], ["C", 0.3333, 0.0, 0.2402], ["C", 0.1667, 0.1667, 0.2402], ["C", 0.3333, 0.5, 0.2402], ["C", 0.5, 0.8333, 0.2402], ["C", 0.5, 0.3333, 0.2402], ["C", 0.6667, 0.6667, 0.2402], ["C", 0.8333, 0.0, 0.2402], ["C", 0.6667, 0.1667, 0.2402], ["C", 0.8333, 0.5, 0.2402], ["C", 0.0, 0.8333, 0.2402], ["C", 0.0, 0.3333, 0.2402], ["H", 0.1667, 0.6667, 0.2643], ["H", 0.3333, 0.0, 0.2643], ["H", 0.1667, 0.1667, 0.2643], ["H", 0.3333, 0.5, 0.2643], ["H", 0.5, 0.8333, 0.2643], ["H", 0.5, 0.3333, 0.2643], ["H", 0.6667, 0.6667, 0.2643], ["H", 0.8333, 0.0, 0.2643], ["H", 0.6667, 0.1667, 0.2643], ["H", 0.8333, 0.5, 0.2643], ["H", 0.0, 0.8333, 0.2643], ["H", 0.0, 0.3333, 0.2643], ["O", 0.7833, 0.7244, 0.7937], ["Be", 0.9125, 0.3489, 0.7261], ["Be", 0.1716, 0.319, 0.698], ["O", 0.5729, 0.042, 0.7308], ["O", 0.9778, 0.057, 0.7296], ["Be", 0.6993, 0.1682, 0.8396], ["Be", 0.1001, 0.1016, 0.7559], ["Be", 0.6929, 0.8247, 0.903], ["Ca", 0.2136, 0.2108, 0.8779], ["O", 0.3691, 0.1682, 0.6501], ["O", 0.3025, 0.7065, 0.8306], ["O", 0.2439, 0.0903, 0.7414], ["O", 0.4844, 0.4986, 0.7818], ["Be", 0.4832, 0.8224, 0.6657], ["O", 0.2543, 0.8001, 0.8854], ["Be", 0.0292, 0.8515, 0.8544], ["Ca", 0.8272, 0.566, 0.8305], ["Be", 0.9984, 0.3264, 0.6651], ["Be", 0.5844, 0.0695, 0.7859], ["O", 0.108, 0.4492, 0.9161], ["O", 0.0691, 0.8792, 0.8211], ["O", 0.011, 0.9753, 0.8698], ["Be", 0.074, 0.046, 0.7055], ["O", 0.9822, 0.6993, 0.8653], ["Be", 0.8189, 0.3081, 0.9505], ["Be", 0.2124, 0.9422, 0.7228], ["O", 0.3441, 0.4367, 0.92], ["O", 0.6267, 0.5857, 0.8393], ["O", 0.5937, 0.2132, 0.7733], ["Be", 0.0011, 0.1629, 0.9494], ["O", 0.1624, 0.2589, 0.7713], ["O", 0.1984, 0.1908, 0.6944], ["Be", 0.4154, 0.5546, 0.8957], ["O", 0.01, 0.1662, 0.9137], ["O", 0.7537, 0.1381, 0.868], ["Be", 0.9617, 0.8113, 0.7926], ["O", 0.9836, 0.4651, 0.6535], ["O", 0.8431, 0.2065, 0.7468], ["O", 0.1692, 0.8806, 0.6507], ["Be", 0.9989, 0.9848, 0.9053], ["O", 0.8462, 0.8649, 0.9172], ["Be", 0.4886, 0.4741, 0.8553], ["Be", 0.9368, 0.5469, 0.7656], ["Be", 0.8072, 0.9981, 0.6663], ["Ca", 0.9715, 0.2924, 0.7903], ["O", 0.1628, 0.0242, 0.9157], ["O", 0.7624, 0.0169, 0.6987], ["O", 0.996, 0.509, 0.7365], ["Ca", 0.7792, 0.9442, 0.7898], ["Ca", 0.5112, 0.3437, 0.9297], ["O", 0.35, 0.6309, 0.96], ["Be", 0.3448, 0.8081, 0.8594], ["O", 0.6547, 0.8687, 0.6512], ["O", 0.0284, 0.6572, 0.9217], ["O", 0.553, 0.6702, 0.9108], ["O", 0.0098, 0.9696, 0.7783], ["O", 0.0057, 0.0151, 0.9646], ["Ca", 0.8793, 0.5485, 0.6885], ["O", 0.0031, 0.3002, 0.7006], ["Be", 0.6184, 0.9228, 0.7196], ["O", 0.0515, 0.885, 0.7021], ["Be", 0.6396, 0.3997, 0.7168], ["O", 0.9689, 0.4656, 0.9634], ["O", 0.3019, 0.4791, 0.6997], ["Be", 0.8291, 0.8409, 0.9502], ["O", 0.4603, 0.9656, 0.6501], ["O", 0.5063, 0.9181, 0.8523], ["O", 0.5611, 0.1905, 0.8958], ["O", 0.6274, 0.824, 0.747], ["Be", 0.6442, 0.9691, 0.8741], ["Ca", 0.5054, 0.5678, 0.7297], ["O", 0.9586, 0.9765, 0.6531], ["O", 0.9479, 0.0746, 0.8243], ["Ca", 0.233, 0.6319, 0.7205], ["O", 0.3508, 0.0293, 0.698], ["Be", 0.6265, 0.9426, 0.9446], ["Be", 0.89, 0.9893, 0.8537], ["Be", 0.0886, 0.715, 0.8897], ["Be", 0.0149, 0.8586, 0.6665], ["O", 0.691, 0.8532, 0.9639], ["O", 0.1628, 0.3627, 0.6511], ["Be", 0.4868, 0.3295, 0.6669], ["Be", 0.349, 0.5215, 0.7843], ["O", 0.235, 0.1813, 0.8204], ["Be", 0.7109, 0.1961, 0.8961], ["O", 0.8508, 0.1714, 0.9641], ["O", 0.7254, 0.8698, 0.8646], ["O", 0.5202, 0.984, 0.9617], ["O", 0.6477, 0.3486, 0.6536], ["Be", 0.6396, 0.7382, 0.8437], ["O", 0.3643, 0.6625, 0.6511], ["O", 0.4645, 0.8297, 0.7], ["Ca", 0.3934, 0.2427, 0.7785], ["O", 0.9941, 0.7062, 0.7725], ["O", 0.8587, 0.4327, 0.7919], ["O", 0.483, 0.3202, 0.704], ["Ca", 0.377, 0.9704, 0.9188], ["Be", 0.8911, 0.1312, 0.72], ["O", 0.8818, 0.6994, 0.6533], ["O", 0.6531, 0.29, 0.8366], ["O", 0.2684, 0.8456, 0.7377], ["Be", 0.2975, 0.5606, 0.8365], ["Be", 0.327, 0.0067, 0.6638], ["O", 0.7249, 0.1388, 0.8063], ["Be", 0.0763, 0.0357, 0.8129], ["O", 0.5716, 0.7548, 0.8139], ["Be", 0.3277, 0.1757, 0.7095], ["O", 0.8536, 0.1691, 0.6509], ["O", 0.7367, 0.3249, 0.716], ["Be", 0.0055, 0.7394, 0.9462], ["O", 0.4589, 0.4613, 0.6521], ["Be", 0.9784, 0.2936, 0.9102], ["Be", 0.4648, 0.589, 0.9418], ["O", 0.6807, 0.3201, 0.9625], ["Be", 0.4911, 0.7891, 0.7669], ["O", 0.2324, 0.4455, 0.811], ["Be", 0.7112, 0.2936, 0.8], ["O", 0.3247, 0.1546, 0.9626], ["Be", 0.4766, 0.8284, 0.8215], ["O", 0.1446, 0.3128, 0.9638], ["O", 0.6304, 0.9443, 0.9105], ["O", 0.1521, 0.8613, 0.9626], ["Be", 0.6159, 0.6285, 0.8019], ["O", 0.4654, 0.3401, 0.8714], ["Ca", 0.8635, 0.7946, 0.7395], ["Be", 0.4128, 0.9389, 0.7186], ["O", 0.7163, 0.5646, 0.7201], ["Be", 0.6823, 0.1971, 0.7425], ["Be", 0.1708, 0.0293, 0.9495], ["Be", 0.5565, 0.2678, 0.8663], ["O", 0.4807, 0.9062, 0.7886], ["Ca", 0.64, 0.1459, 0.6813], ["Be", 0.0345, 0.5244, 0.9313], ["O", 0.5258, 0.5146, 0.9637], ["O", 0.8363, 0.2981, 0.9162], ["Ca", 0.2229, 0.7967, 0.7885], ["O", 0.3518, 0.6382, 0.7634], ["Be", 0.2143, 0.4291, 0.9368], ["Be", 0.3309, 0.4983, 0.6653], ["O", 0.375, 0.5263, 0.862], ["O", 0.8602, 0.7112, 0.9634], ["Be", 0.206, 0.2891, 0.8045]]}, "structure_after_r2scan": {"lattice_angstrom": [[9.228, 5.328, 0.0], [-9.228, 5.328, 0.0], [0.0, 0.0, 44.548]], "sites_fractional": [["Si", 0.9964, 0.4952, 0.6167], ["Si", 0.1647, 0.8399, 0.6147], ["Si", 0.9915, 0.9973, 0.6162], ["Si", 0.1641, 0.3342, 0.6149], ["Si", 0.3346, 0.6642, 0.6146], ["Si", 0.337, 0.167, 0.6144], ["Si", 0.4942, 0.4942, 0.6154], ["Si", 0.6623, 0.8366, 0.615], ["Si", 0.4915, 0.9932, 0.6135], ["Si", 0.6634, 0.3372, 0.6168], ["Si", 0.8397, 0.6725, 0.617], ["Si", 0.8336, 0.1666, 0.6143], ["C", 0.1649, 0.6671, 0.6037], ["C", 0.3312, 0.9999, 0.5994], ["C", 0.1646, 0.1653, 0.6033], ["C", 0.3311, 0.4979, 0.6003], ["C", 0.4966, 0.831, 0.5996], ["C", 0.5, 0.3343, 0.6002], ["C", 0.6655, 0.6667, 0.6041], ["C", 0.83, 0.9998, 0.6004], ["C", 0.6635, 0.1666, 0.6032], ["C", 0.8327, 0.5012, 0.6027], ["C", 0.9984, 0.8362, 0.6004], ["C", 0.9982, 0.3328, 0.6003], ["Si", 0.1661, 0.6666, 0.5595], ["Si", 0.3328, 0.9999, 0.5579], ["Si", 0.1661, 0.166, 0.5594], ["Si", 0.333, 0.4994, 0.5584], ["Si", 0.4994, 0.8327, 0.558], ["Si", 0.5003, 0.3337, 0.5584], ["Si", 0.6666, 0.6665, 0.5597], ["Si", 0.8329, 0.9998, 0.5584], ["Si", 0.6661, 0.1669, 0.5593], ["Si", 0.8331, 0.5002, 0.5595], ["Si", 0.9996, 0.834, 0.5586], ["Si", 0.9997, 0.3333, 0.5585], ["C", 0.1667, 0.5, 0.5446], ["C", 0.3333, 0.8333, 0.5446], ["C", 0.1667, 1.0, 0.5446], ["C", 0.3333, 0.3333, 0.5446], ["C", 0.5, 0.6667, 0.5446], ["C", 0.5, 0.1667, 0.5446], ["C", 0.6667, 0.5, 0.5446], ["C", 0.8333, 0.8333, 0.5446], ["C", 0.6667, 1.0, 0.5446], ["C", 0.8333, 0.3333, 0.5446], ["C", 0.0, 0.6667, 0.5446], ["C", 0.0, 0.1667, 0.5446], ["Si", 0.1667, 0.5, 0.5021], ["Si", 0.3333, 0.8333, 0.5021], ["Si", 0.1667, 1.0, 0.5021], ["Si", 0.3333, 0.3333, 0.5021], ["Si", 0.5, 0.6667, 0.5021], ["Si", 0.5, 0.1667, 0.5021], ["Si", 0.6667, 0.5, 0.5021], ["Si", 0.8333, 0.8333, 0.5021], ["Si", 0.6667, 1.0, 0.5021], ["Si", 0.8333, 0.3333, 0.5021], ["Si", 0.0, 0.6667, 0.5021], ["Si", 0.0, 0.1667, 0.5021], ["C", 0.1667, 0.6667, 0.488], ["C", 0.3333, 0.0, 0.488], ["C", 0.1667, 0.1667, 0.488], ["C", 0.3333, 0.5, 0.488], ["C", 0.5, 0.8333, 0.488], ["C", 0.5, 0.3333, 0.488], ["C", 0.6667, 0.6667, 0.488], ["C", 0.8333, 0.0, 0.488], ["C", 0.6667, 0.1667, 0.488], ["C", 0.8333, 0.5, 0.488], ["C", 0.0, 0.8333, 0.488], ["C", 0.0, 0.3333, 0.488], ["Si", 0.1667, 0.6667, 0.4456], ["Si", 0.3333, 0.0, 0.4456], ["Si", 0.1667, 0.1667, 0.4456], ["Si", 0.3333, 0.5, 0.4456], ["Si", 0.5, 0.8333, 0.4456], ["Si", 0.5, 0.3333, 0.4456], ["Si", 0.6667, 0.6667, 0.4456], ["Si", 0.8333, 0.0, 0.4456], ["Si", 0.6667, 0.1667, 0.4456], ["Si", 0.8333, 0.5, 0.4456], ["Si", 0.0, 0.8333, 0.4456], ["Si", 0.0, 0.3333, 0.4456], ["C", 1.0, 0.5, 0.4316], ["C", 0.1667, 0.8333, 0.4316], ["C", 0.0, 0.0, 0.4316], ["C", 0.1667, 0.3333, 0.4316], ["C", 0.3333, 0.6667, 0.4316], ["C", 0.3333, 0.1667, 0.4316], ["C", 0.5, 0.5, 0.4316], ["C", 0.6667, 0.8333, 0.4316], ["C", 0.5, 1.0, 0.4316], ["C", 0.6667, 0.3333, 0.4316], ["C", 0.8333, 0.6667, 0.4316], ["C", 0.8333, 0.1667, 0.4316], ["Si", 1.0, 0.5, 0.3891], ["Si", 0.1667, 0.8333, 0.3891], ["Si", 0.0, 0.0, 0.3891], ["Si", 0.1667, 0.3333, 0.3891], ["Si", 0.3333, 0.6667, 0.3891], ["Si", 0.3333, 0.1667, 0.3891], ["Si", 0.5, 0.5, 0.3891], ["Si", 0.6667, 0.8333, 0.3891], ["Si", 0.5, 1.0, 0.3891], ["Si", 0.6667, 0.3333, 0.3891], ["Si", 0.8333, 0.6667, 0.3891], ["Si", 0.8333, 0.1667, 0.3891], ["C", 0.1667, 0.6667, 0.3749], ["C", 0.3333, 0.0, 0.3749], ["C", 0.1667, 0.1667, 0.3749], ["C", 0.3333, 0.5, 0.3749], ["C", 0.5, 0.8333, 0.3749], ["C", 0.5, 0.3333, 0.3749], ["C", 0.6667, 0.6667, 0.3749], ["C", 0.8333, 0.0, 0.3749], ["C", 0.6667, 0.1667, 0.3749], ["C", 0.8333, 0.5, 0.3749], ["C", 0.0, 0.8333, 0.3749], ["C", 0.0, 0.3333, 0.3749], ["H", 0.1667, 0.6667, 0.3509], ["H", 0.3333, 0.0, 0.3509], ["H", 0.1667, 0.1667, 0.3509], ["H", 0.3333, 0.5, 0.3509], ["H", 0.5, 0.8333, 0.3509], ["H", 0.5, 0.3333, 0.3509], ["H", 0.6667, 0.6667, 0.3509], ["H", 0.8333, 0.0, 0.3509], ["H", 0.6667, 0.1667, 0.3509], ["H", 0.8333, 0.5, 0.3509], ["H", 0.0, 0.8333, 0.3509], ["H", 0.0, 0.3333, 0.3509], ["Si", 0.9962, 0.4926, 0.9987], ["Si", 0.1677, 0.8378, 1.0], ["Si", 0.0007, 0.0007, 0.0027], ["Si", 0.166, 0.3301, 0.9998], ["Si", 0.3395, 0.6633, 0.9975], ["Si", 0.3333, 0.1637, 0.999], ["Si", 0.5014, 0.498, 0.9997], ["Si", 0.668, 0.8337, 0.0017], ["Si", 0.5049, 0.996, 0.999], ["Si", 0.6684, 0.3296, 0.9987], ["Si", 0.8376, 0.671, 0.0], ["Si", 0.8355, 0.1653, 0.0019], ["C", 0.1678, 0.6655, 0.0103], ["C", 0.3378, 0.9993, 0.0131], ["C", 0.1691, 0.1661, 0.0146], ["C", 0.3333, 0.4966, 0.0136], ["C", 0.5002, 0.83, 0.0144], ["C", 0.5014, 0.3307, 0.0126], ["C", 0.6687, 0.6662, 0.0138], ["C", 0.834, 0.999, 0.0156], ["C", 0.6677, 0.1646, 0.0141], ["C", 0.8337, 0.5004, 0.0129], ["C", 0.0019, 0.8343, 0.0154], ["C", 0.0019, 0.3328, 0.0149], ["Si", 0.167, 0.6662, 0.0552], ["Si", 0.3344, 0.9999, 0.056], ["Si", 0.1675, 0.1669, 0.0567], ["Si", 0.3329, 0.4992, 0.056], ["Si", 0.4997, 0.8325, 0.0564], ["Si", 0.5001, 0.3325, 0.0558], ["Si", 0.667, 0.6664, 0.0564], ["Si", 0.8332, 0.9999, 0.0573], ["Si", 0.6665, 0.1662, 0.0564], ["Si", 0.8332, 0.5, 0.0559], ["Si", 0.0002, 0.8334, 0.0571], ["Si", 0.0005, 0.3336, 0.0567], ["C", 0.1667, 0.5, 0.0705], ["C", 0.3333, 0.8333, 0.0705], ["C", 0.1667, 1.0, 0.0705], ["C", 0.3333, 0.3333, 0.0705], ["C", 0.5, 0.6667, 0.0705], ["C", 0.5, 0.1667, 0.0705], ["C", 0.6667, 0.5, 0.0705], ["C", 0.8333, 0.8333, 0.0705], ["C", 0.6667, 1.0, 0.0705], ["C", 0.8333, 0.3333, 0.0705], ["C", 0.0, 0.6667, 0.0705], ["C", 0.0, 0.1667, 0.0705], ["Si", 0.1667, 0.5, 0.113], ["Si", 0.3333, 0.8333, 0.113], ["Si", 0.1667, 1.0, 0.113], ["Si", 0.3333, 0.3333, 0.113], ["Si", 0.5, 0.6667, 0.113], ["Si", 0.5, 0.1667, 0.113], ["Si", 0.6667, 0.5, 0.113], ["Si", 0.8333, 0.8333, 0.113], ["Si", 0.6667, 1.0, 0.113], ["Si", 0.8333, 0.3333, 0.113], ["Si", 0.0, 0.6667, 0.113], ["Si", 0.0, 0.1667, 0.113], ["C", 0.1667, 0.6667, 0.1272], ["C", 0.3333, 0.0, 0.1272], ["C", 0.1667, 0.1667, 0.1272], ["C", 0.3333, 0.5, 0.1272], ["C", 0.5, 0.8333, 0.1272], ["C", 0.5, 0.3333, 0.1272], ["C", 0.6667, 0.6667, 0.1272], ["C", 0.8333, 0.0, 0.1272], ["C", 0.6667, 0.1667, 0.1272], ["C", 0.8333, 0.5, 0.1272], ["C", 0.0, 0.8333, 0.1272], ["C", 0.0, 0.3333, 0.1272], ["Si", 0.1667, 0.6667, 0.1696], ["Si", 0.3333, 0.0, 0.1696], ["Si", 0.1667, 0.1667, 0.1696], ["Si", 0.3333, 0.5, 0.1696], ["Si", 0.5, 0.8333, 0.1696], ["Si", 0.5, 0.3333, 0.1696], ["Si", 0.6667, 0.6667, 0.1696], ["Si", 0.8333, 0.0, 0.1696], ["Si", 0.6667, 0.1667, 0.1696], ["Si", 0.8333, 0.5, 0.1696], ["Si", 0.0, 0.8333, 0.1696], ["Si", 0.0, 0.3333, 0.1696], ["C", 1.0, 0.5, 0.1836], ["C", 0.1667, 0.8333, 0.1836], ["C", 0.0, 0.0, 0.1836], ["C", 0.1667, 0.3333, 0.1836], ["C", 0.3333, 0.6667, 0.1836], ["C", 0.3333, 0.1667, 0.1836], ["C", 0.5, 0.5, 0.1836], ["C", 0.6667, 0.8333, 0.1836], ["C", 0.5, 1.0, 0.1836], ["C", 0.6667, 0.3333, 0.1836], ["C", 0.8333, 0.6667, 0.1836], ["C", 0.8333, 0.1667, 0.1836], ["Si", 1.0, 0.5, 0.2261], ["Si", 0.1667, 0.8333, 0.2261], ["Si", 0.0, 0.0, 0.2261], ["Si", 0.1667, 0.3333, 0.2261], ["Si", 0.3333, 0.6667, 0.2261], ["Si", 0.3333, 0.1667, 0.2261], ["Si", 0.5, 0.5, 0.2261], ["Si", 0.6667, 0.8333, 0.2261], ["Si", 0.5, 1.0, 0.2261], ["Si", 0.6667, 0.3333, 0.2261], ["Si", 0.8333, 0.6667, 0.2261], ["Si", 0.8333, 0.1667, 0.2261], ["C", 0.1667, 0.6667, 0.2402], ["C", 0.3333, 0.0, 0.2402], ["C", 0.1667, 0.1667, 0.2402], ["C", 0.3333, 0.5, 0.2402], ["C", 0.5, 0.8333, 0.2402], ["C", 0.5, 0.3333, 0.2402], ["C", 0.6667, 0.6667, 0.2402], ["C", 0.8333, 0.0, 0.2402], ["C", 0.6667, 0.1667, 0.2402], ["C", 0.8333, 0.5, 0.2402], ["C", 0.0, 0.8333, 0.2402], ["C", 0.0, 0.3333, 0.2402], ["H", 0.1667, 0.6667, 0.2643], ["H", 0.3333, 0.0, 0.2643], ["H", 0.1667, 0.1667, 0.2643], ["H", 0.3333, 0.5, 0.2643], ["H", 0.5, 0.8333, 0.2643], ["H", 0.5, 0.3333, 0.2643], ["H", 0.6667, 0.6667, 0.2643], ["H", 0.8333, 0.0, 0.2643], ["H", 0.6667, 0.1667, 0.2643], ["H", 0.8333, 0.5, 0.2643], ["H", 0.0, 0.8333, 0.2643], ["H", 0.0, 0.3333, 0.2643], ["O", 0.76, 0.6979, 0.7829], ["Be", 0.914, 0.3471, 0.728], ["Be", 0.1726, 0.3141, 0.6944], ["O", 0.5671, 0.0236, 0.736], ["O", 0.9796, 0.0578, 0.7308], ["Be", 0.6435, 0.0841, 0.837], ["Be", 0.099, 0.091, 0.7571], ["Be", 0.6736, 0.7905, 0.9021], ["Ca", 0.2193, 0.1756, 0.8761], ["O", 0.371, 0.1653, 0.6504], ["O", 0.2957, 0.6859, 0.8308], ["O", 0.2359, 0.0779, 0.7404], ["O", 0.467, 0.4596, 0.7803], ["Be", 0.4828, 0.82, 0.6654], ["O", 0.2479, 0.8079, 0.8811], ["Be", 0.9586, 0.8444, 0.8598], ["Ca", 0.8516, 0.5767, 0.8315], ["Be", 0.9959, 0.3259, 0.6652], ["Be", 0.5631, 0.0314, 0.7765], ["O", 0.0973, 0.4334, 0.9141], ["O", 0.956, 0.8424, 0.8259], ["O", 0.9756, 0.9935, 0.8715], ["Be", 0.0796, 0.0443, 0.7079], ["O", 0.9587, 0.712, 0.8725], ["Be", 0.8091, 0.2973, 0.9492], ["Be", 0.2051, 0.9295, 0.7217], ["O", 0.3132, 0.3769, 0.9104], ["O", 0.6292, 0.5586, 0.8329], ["O", 0.5836, 0.1976, 0.7725], ["Be", 0.9895, 0.1562, 0.9522], ["O", 0.1721, 0.254, 0.7736], ["O", 0.1975, 0.1843, 0.6939], ["Be", 0.4098, 0.5241, 0.8951], ["O", 0.0106, 0.1688, 0.9169], ["O", 0.7536, 0.0886, 0.8649], ["Be", 0.9329, 0.7854, 0.7922], ["O", 0.9849, 0.4654, 0.6534], ["O", 0.8403, 0.2007, 0.7464], ["O", 0.1684, 0.8789, 0.6509], ["Be", 0.9796, 0.9919, 0.9068], ["O", 0.8277, 0.86, 0.9176], ["Be", 0.5012, 0.4516, 0.8519], ["Be", 0.9197, 0.5191, 0.7724], ["Be", 0.8059, 0.9948, 0.6667], ["Ca", 0.9522, 0.2691, 0.7915], ["O", 0.14, 0.0055, 0.9154], ["O", 0.7598, 0.0089, 0.6998], ["O", 0.9963, 0.4982, 0.7436], ["Ca", 0.7649, 0.9149, 0.7918], ["Ca", 0.4997, 0.3309, 0.9295], ["O", 0.3656, 0.6585, 0.9615], ["Be", 0.3357, 0.8041, 0.856], ["O", 0.654, 0.8669, 0.6514], ["O", 0.052, 0.6645, 0.923], ["O", 0.5306, 0.6454, 0.9138], ["O", 0.0083, 0.9525, 0.7782], ["O", 0.9942, 0.0068, 0.965], ["Ca", 0.8692, 0.5409, 0.6867], ["O", 0.0069, 0.3075, 0.7008], ["Be", 0.6108, 0.9066, 0.721], ["O", 0.0472, 0.8805, 0.702], ["Be", 0.6378, 0.3918, 0.7169], ["O", 0.9683, 0.4608, 0.9623], ["O", 0.3056, 0.4719, 0.6986], ["Be", 0.8249, 0.8387, 0.9507], ["O", 0.4596, 0.9624, 0.6501], ["O", 0.5027, 0.9147, 0.8474], ["O", 0.546, 0.1502, 0.8946], ["O", 0.6126, 0.7981, 0.7461], ["Be", 0.6219, 0.9245, 0.8731], ["Ca", 0.4959, 0.5401, 0.7302], ["O", 0.9556, 0.9732, 0.653], ["O", 0.9435, 0.089, 0.8217], ["Ca", 0.2211, 0.6069, 0.7181], ["O", 0.3536, 0.0234, 0.6984], ["Be", 0.6145, 0.931, 0.9449], ["Be", 0.8735, 0.0358, 0.854], ["Be", 0.086, 0.7298, 0.8905], ["Be", 0.0127, 0.8579, 0.6664], ["O", 0.6814, 0.8448, 0.9642], ["O", 0.1612, 0.3581, 0.6516], ["Be", 0.4872, 0.3258, 0.6668], ["Be", 0.3115, 0.4531, 0.7815], ["O", 0.2104, 0.1387, 0.8228], ["Be", 0.6911, 0.1429, 0.896], ["O", 0.8462, 0.1674, 0.9648], ["O", 0.6727, 0.81, 0.866], ["O", 0.5187, 0.9822, 0.9625], ["O", 0.6494, 0.3457, 0.6539], ["Be", 0.5881, 0.6829, 0.8433], ["O", 0.3646, 0.6598, 0.6512], ["O", 0.4645, 0.8294, 0.6996], ["Ca", 0.3817, 0.2099, 0.7819], ["O", 0.9866, 0.6724, 0.7859], ["O", 0.8368, 0.3976, 0.7967], ["O", 0.4813, 0.313, 0.7038], ["Ca", 0.3715, 0.9437, 0.92], ["Be", 0.8885, 0.1256, 0.7209], ["O", 0.8801, 0.6978, 0.653], ["O", 0.6155, 0.2198, 0.8358], ["O", 0.252, 0.8222, 0.7348], ["Be", 0.3064, 0.5465, 0.8358], ["Be", 0.3276, 0.0029, 0.6639], ["O", 0.6964, 0.0902, 0.8022], ["Be", 0.0407, 0.0083, 0.8139], ["O", 0.5493, 0.7241, 0.8105], ["Be", 0.3269, 0.169, 0.7094], ["O", 0.8519, 0.1673, 0.6516], ["O", 0.7353, 0.3183, 0.7165], ["Be", 0.0094, 0.7387, 0.9465], ["O", 0.4608, 0.4592, 0.6519], ["Be", 0.9619, 0.2824, 0.9095], ["Be", 0.471, 0.6128, 0.9465], ["O", 0.6769, 0.3171, 0.9621], ["Be", 0.4802, 0.7442, 0.7695], ["O", 0.2231, 0.4151, 0.8151], ["Be", 0.6862, 0.2503, 0.8021], ["O", 0.3171, 0.1493, 0.9621], ["Be", 0.4618, 0.8063, 0.8182], ["O", 0.142, 0.3043, 0.9633], ["O", 0.6061, 0.9328, 0.9101], ["O", 0.1514, 0.8616, 0.9633], ["Be", 0.6072, 0.5931, 0.7974], ["O", 0.4718, 0.321, 0.8696], ["Ca", 0.8392, 0.7915, 0.7358], ["Be", 0.4055, 0.9227, 0.7188], ["O", 0.7143, 0.5569, 0.7183], ["Be", 0.6812, 0.1932, 0.7436], ["Be", 0.1642, 0.0207, 0.949], ["Be", 0.5451, 0.2288, 0.8654], ["O", 0.4544, 0.8688, 0.7857], ["Ca", 0.6358, 0.137, 0.6821], ["Be", 0.0534, 0.5277, 0.9321], ["O", 0.5048, 0.5033, 0.9633], ["O", 0.8137, 0.2656, 0.9148], ["Ca", 0.212, 0.7242, 0.7817], ["O", 0.3315, 0.595, 0.7629], ["Be", 0.1761, 0.3504, 0.9274], ["Be", 0.3365, 0.498, 0.6647], ["O", 0.4177, 0.5418, 0.8593], ["O", 0.8602, 0.7082, 0.9629], ["Be", 0.1823, 0.2534, 0.8089]]}, "definitions": "The barrier for holes is the channel's valence edge less the insulator's, and that for electrons is the insulator's conduction edge less the channel's. By our own rule, the glass's valence edge passes over one filled level for every 20 anions, which in oxides usually puts it 0.2 to 0.7 eV under the highest, and with nitrogen can put it further. Its conduction edge passes over up to as many empty levels that are spread over fewer than ten atoms.", "run_times": ["r²SCAN and HSE06 on the channel's crystal (8 atoms): 8 s on 16 vCPUs (Intel Xeon).", "melt, quench and vibrations of the glass with PET-MAD, 6 runs (140 atoms): 3,259 to 3,613 s each on 4 vCPUs (AMD EPYC).", "r²SCAN relaxation of the glass in the DFT code, 6 runs (140 atoms): 120 to 426 s each on 16 vCPUs (AMD EPYC, Intel Xeon).", "levels of the glass in the DFT code, once with HSE06 and twice with dielectric-dependent PBE0, 6 runs (140 atoms): 151 to 317 s each on 16 vCPUs (AMD EPYC, Intel Xeon).", "melt and quench of the insulator on the channel with PET-MAD, 10 runs (310 atoms): 1,096 to 2,112 s each on 16 vCPUs (AMD EPYC, Intel Xeon).", "r²SCAN relaxation of the stack in the DFT code, 10 runs (406 atoms): 136 to 424 s each on 16 vCPUs (AMD EPYC, Intel Xeon)."]}